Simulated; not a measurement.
{"formula": "Ba4As2O", "space_group": "Cmce", "property": "electric field gradients and quadrupole couplings", "method": {"name": "r²SCAN+rVV10", "program": "dft", "known_error": "In our tests on 74 crystals, 83 quadrupole couplings of various elements lay typically 10% from the measured ones, and within 25% four times in five, though small ones can be far off."}, "notes": ["The gradients are for atoms at rest. Vzz is the tensor's principal value of largest size. A coupling is the size of eQVzz/h, for the isotope's tabulated quadrupole moment Q (Stone, IAEA, INDC(NDS)-0833, 2021). A site's number counts its element's sites in the structure's order."], "caution": "The crystal's structure or ground state is in some doubt; see the notes after the results.", "structure": {"cell": {"a": 7.223, "b": 17.069, "c": 7.389}, "sites": [["Ba", "8e", 0.25, 0.0121, 0.25], ["Ba", "8f", 0, 0.1748, 0.9598], ["As", "8f", 0, 0.1357, 0.5145], ["O", "4a", 0, 0, 0]], "relaxed_in": "r²SCAN+rVV10", "starting_structure": "a calculated one from the Alexandria database"}, "values": {"sites": {"Ba1": {"Vzz_1e21_V_per_m2": -18.7, "asymmetry": 0.01, "isotope": "137Ba", "quadrupole_coupling_size_MHz": 107, "highest_NQR_line_MHz": 53.3}, "Ba2": {"Vzz_1e21_V_per_m2": -7.74, "asymmetry": 0.34, "isotope": "137Ba", "quadrupole_coupling_size_MHz": 44.2, "highest_NQR_line_MHz": 22.5}, "As": {"Vzz_1e21_V_per_m2": -5.71, "asymmetry": 0.05, "Vzz_axis": "at 22° to its shortest bond (to Ba)", "isotope": "75As", "quadrupole_coupling_size_MHz": 43.0, "highest_NQR_line_MHz": 21.5}, "O": {"Vzz_1e21_V_per_m2": 4.74, "asymmetry": 0.02, "isotope": "17O", "quadrupole_coupling_size_MHz": 2.94, "highest_NQR_line_MHz": 0.881}}}, "ground_state": {"method": "r²SCAN+rVV10", "program": "dft", "energy_above_hull_meV_per_atom": 0, "magnetic_order": "none"}, "notes_on_the_results": {"notes": ["Among the atoms of As, Vzz lies along 2 different directions.", "By Löwdin's projections, As's p orbital along the axis of Vzz holds 1.37 electrons, and the two across it 1.34 each on average. These counts move charge from anions to cations, so they compare only between sites with like neighbours, and to about 0.03 electron. In our tests an imbalance of under 0.2 electron followed the gradient poorly.", "The remaining notes are on the crystal's structure and ground state.", "At its size, the gap in r²SCAN+rVV10 is typically 20 to 40% too narrow, by our tests, and can be under half the real one."]}, "run_times": {"this_property": ["r²SCAN+rVV10 single point with electric field gradients (14 atoms, 90 k-points): 32 s on 4 vCPUs (AMD EPYC).", "r²SCAN+rVV10 single point (14 atoms, 90 k-points): 46 s on 4 vCPUs (AMD EPYC).", "Together these used 5.2 vCPU-minutes."]}}